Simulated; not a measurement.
{"formula": "Ba4YRu3O12", "space_group": "Cm", "property": "electric field gradients and quadrupole couplings", "method": {"name": "r²SCAN", "program": "dft", "known_error": "In our tests on 74 crystals, none a known magnet or with a U, 83 quadrupole couplings lay typically 10% from the measured ones, but small ones can be far off, and in four salts with nearly degenerate d orbitals Fe's Mössbauer splittings were mostly 1.6 to 3 times too large."}, "notes": ["The gradients are for atoms at rest. Vzz is the tensor's principal value of largest size. A coupling is the size of eQVzz/h, for the isotope's tabulated quadrupole moment Q (Stone, IAEA, INDC(NDS)-0833, 2021). A site's number counts its element's sites in the structure's order.", "The gradients are those of the magnetic state, whose order, uneven filling of the orbitals or slight distortion can give a site a gradient or an asymmetry that the structure's symmetry forbids. Where it makes a site's atoms differ, the largest is given. An NQR line leaves out the hyperfine field of that order, which would split it.", "The remaining notes are on the crystal's structure and ground state.", "The crystal's structure is within 0.1 Å of space group C2/m.", "r²SCAN can choose the wrong magnetic order, or give one to a crystal that really has none."], "caution": "Some of these results are doubtful; see the notes after them.", "structure": {"cell": {"a": 10.228, "b": 5.876, "c": 10.216, "beta": 108.63}, "sites": [["Ba", "2a", 0, 0, 0], ["Ba", "2a", 0.1566, 0, 0.4605], ["Ba", "2a", 0.414, 0, 0.243], ["Ba", "2a", 0.5739, 0, 0.7069], ["Y", "2a", 0.2866, 0, 0.8531], ["Ru", "2a", 0.6956, 0, 0.0932], ["Ru", "2a", 0.7858, 0, 0.3516], ["Ru", "2a", 0.8778, 0, 0.6128], ["O", "2a", 0.073, 0, 0.7093], ["O", "2a", 0.5, 0, 0.9974], ["O", "2a", 0.6786, 0, 0.49], ["O", "2a", 0.895, 0, 0.2155], ["O", "4b", 0.1664, 0.2639, 0.2288], ["O", "4b", 0.2304, 0.2646, 0.9782], ["O", "4b", 0.3431, 0.2644, 0.727], ["O", "4b", 0.4079, 0.2694, 0.4763]], "relaxed_in": "r²SCAN", "starting_structure": "a guess, made by putting other elements into another crystal's structure, and relaxing or resizing it with learned potentials"}, "values": {"sites": {"Ba1": {"Vzz_1e21_V_per_m2": 1.3, "asymmetry": 0.07, "isotope": "137Ba", "quadrupole_coupling_size_MHz": 7.39, "highest_NQR_line_MHz": 3.7}, "Ba2": {"Vzz_1e21_V_per_m2": 4.95, "asymmetry": 0.19, "isotope": "137Ba", "quadrupole_coupling_size_MHz": 28.3, "highest_NQR_line_MHz": 14.2}, "Ba3": {"Vzz_1e21_V_per_m2": 4.96, "asymmetry": 0.2, "isotope": "137Ba", "quadrupole_coupling_size_MHz": 28.3, "highest_NQR_line_MHz": 14.2}, "Ba4": {"Vzz_1e21_V_per_m2": 1.44, "asymmetry": 0.02, "isotope": "137Ba", "quadrupole_coupling_size_MHz": 8.24, "highest_NQR_line_MHz": 4.12}, "Y": {"Vzz_1e21_V_per_m2": -0.27, "asymmetry": 0.9}, "Ru1": {"Vzz_1e21_V_per_m2": -7.39, "asymmetry": 0.24, "isotope": "101Ru", "quadrupole_coupling_size_MHz": 82.2, "highest_NQR_line_MHz": 24.4}, "Ru2": {"Vzz_1e21_V_per_m2": 16.6, "asymmetry": 0.09, "isotope": "101Ru", "quadrupole_coupling_size_MHz": 185, "highest_NQR_line_MHz": 55.3}, "Ru3": {"Vzz_1e21_V_per_m2": -5.85, "asymmetry": 0.04, "isotope": "101Ru", "quadrupole_coupling_size_MHz": 65.1, "highest_NQR_line_MHz": 19.5}, "O1": {"Vzz_1e21_V_per_m2": 5.61, "asymmetry": 0.35, "Vzz_axis": "towards a neighbouring Ru", "isotope": "17O", "quadrupole_coupling_size_MHz": 3.47, "highest_NQR_line_MHz": 1.02}, "O2": {"Vzz_1e21_V_per_m2": 5.41, "asymmetry": 0.25, "Vzz_axis": "towards a neighbouring Ru", "isotope": "17O", "quadrupole_coupling_size_MHz": 3.35, "highest_NQR_line_MHz": 0.993}, "O3": {"Vzz_1e21_V_per_m2": -6.58, "asymmetry": 0.06, "Vzz_axis": "along b", "isotope": "17O", "quadrupole_coupling_size_MHz": 4.07, "highest_NQR_line_MHz": 1.22}, "O4": {"Vzz_1e21_V_per_m2": -6.4, "asymmetry": 0.09, "Vzz_axis": "along b", "isotope": "17O", "quadrupole_coupling_size_MHz": 3.96, "highest_NQR_line_MHz": 1.19}, "O5": {"Vzz_1e21_V_per_m2": -5.14, "asymmetry": 0.07, "Vzz_axis": "at 89° to its shortest bond (to Ru)", "isotope": "17O", "quadrupole_coupling_size_MHz": 3.18, "highest_NQR_line_MHz": 0.954}, "O6": {"Vzz_1e21_V_per_m2": 5.63, "asymmetry": 0.39, "Vzz_axis": "towards a neighbouring Ru", "isotope": "17O", "quadrupole_coupling_size_MHz": 3.48, "highest_NQR_line_MHz": 1.02}, "O7": {"Vzz_1e21_V_per_m2": 5.48, "asymmetry": 0.35, "Vzz_axis": "towards a neighbouring Ru", "isotope": "17O", "quadrupole_coupling_size_MHz": 3.39, "highest_NQR_line_MHz": 0.994}, "O8": {"Vzz_1e21_V_per_m2": -4.9, "asymmetry": 0.08, "Vzz_axis": "at 88° to its shortest bond (to Ru)", "isotope": "17O", "quadrupole_coupling_size_MHz": 3.03, "highest_NQR_line_MHz": 0.909}}}, "ground_state": {"method": "r²SCAN", "program": "dft", "energy_above_hull_meV_per_atom": 5, "magnetic_order": "antiferromagnetic"}, "notes_on_the_results": {"notes": ["By Löwdin's projections, O3's p orbital along the axis of Vzz holds 1.74 electrons, and the two across it 1.59 each on average; O4's p orbital along the axis of Vzz holds 1.74 electrons, and the two across it 1.59 each on average; O6's p orbital along the axis of Vzz holds 1.54 electrons, and the two across it 1.70 each on average. These counts move charge from anions to cations, so they compare only between sites with like neighbours, and to about 0.03 electron. In our tests an imbalance of under 0.2 electron followed the gradient poorly.", "Where the asymmetry is near 1, Vzz's sign and axis say little.", "The remaining notes are on the crystal's structure and ground state.", "The crystal's relaxation began in space group R-3m with 20 atoms in the primitive cell, and didn't keep that symmetry.", "Without a U, the gap in r²SCAN of a compound with moments on an open d shell can be several times too narrow.", "The ground state leaves out spin–orbit coupling, which is strong on Ru, and can change or remove the moments, and with them the order and any gap."]}, "run_times": {"this_property": ["r²SCAN single point with electric field gradients (40 atoms, 80 k-points, spin-polarised): 2.4 min on 16 vCPUs (AMD EPYC).", "r²SCAN single point (40 atoms, 80 k-points, spin-polarised): 2.6 min on 16 vCPUs (AMD EPYC).", "Together these used 80 vCPU-minutes."]}}